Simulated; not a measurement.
{"material": "amorphous Zr₀.₉La₀.₁O₁.₁₉N₀.₅₁ on GaN", "family": "amorphous insulators on GaN and silicon carbide", "design": {"channel": "GaN", "host": "Zr", "guest": "La", "share": 0.1, "nitrogen": 0.3}, "what": "one cell of amorphous Zr₀.₉La₀.₁O₁.₁₉N₀.₅₁", "formula": "La4Zr35N20O46", "method": "Quenched from the melt with the learned potential PET-MAD, which also gave the vibrations, and relaxed with its cell in r²SCAN (our DFT code). The gap with vibrations is from one snapshot, so its difference from the gap at rest is noisy. A gap is at Γ. It passes over one filled level for every 20 anions, and up to as many empty ones that are spread over fewer than ten atoms. The optical permittivity is from r²SCAN in VASP.", "check_against_measurements": {"summary": "Barriers for holes were compared with 18 photoemission values from three groups, mostly of simple oxides on GaN. A change of insulator within one group's values was 0.63 eV off, against 1.03 eV for predicting no change, but among the metal oxides alone it was hardly better than predicting no change. Barriers for electrons failed the same check (1.6 eV off, no better than no change), and oxynitrides, the interface's own dipole and the other properties are unchecked.", "properties": {"barrier for holes": {"bar": "missed, with an error in a change of 0.63 eV, where 0.5 was allowed and predicting no change gives 1.03", "least_change_taken_as_resolved": "0.65 eV"}}, "failed": {"barrier for electrons": "an error in a change of 1.63 eV, against a bar of 0.50 and 1.60 for predicting no change"}}, "known_limit": "Against 12 measured cases on GaN and SiC, ten of this method's conduction edges were within about 0.8 eV, as often high as low. MgO's was about 3 eV too low, and that of an oxide of Al and Ti 1.5 eV too high. So a change in the barrier for electrons between insulators was no better than predicting none.", "caveats": ["By our own rule, a cell is partly crystallised if its cations' strongest Bragg peak is over half a perfect crystal's. Glassy ones have 0.15 to 0.4 of it, and some lie between.", "The hybrid's gaps of these glasses can miss those of real films by about 2 eV either way. Silica's is 9.9 eV against a measured 8.9 (Afanas'ev and Stesmans, 2000), and MgO's barriers on GaN are 2.3 eV for holes and 0.1 for electrons, against a measured 1.2 and 2.8 (Supardan and colleagues, 2019)."], "quench_ps": 13.8, "partly_crystallised": false, "density_g_cm3": 5.45, "optical_permittivity_zz": 5.517, "gap_ev": {"r2scan": 3.026, "hse06": 3.839, "dielectric_dependent_pbe0": 4.044, "dielectric_dependent_pbe0_with_vibrations": 3.867}, "cations": {"La": {"anions_around": 6.75, "median_bond_angstrom": 2.437}, "Zr": {"anions_around": 5.857, "median_bond_angstrom": 2.144}}, "largest_force_left_ev_angstrom": 0.063, "structure_from_learned_potential": {"lattice_angstrom": [[11.293, 0.0, 0.0], [0.0, 11.293, 0.0], [0.0, 0.0, 11.293]], "sites_fractional": [["Zr", 0.5248, 0.6074, 0.2331], ["O", 0.3126, 0.9065, 0.3006], ["O", 0.1908, 0.2112, 0.1388], ["Zr", 0.7054, 0.0215, 0.4478], ["Zr", 0.7763, 0.5374, 0.6913], ["O", 0.7499, 0.4111, 0.0649], ["N", 0.1308, 0.0897, 0.3762], ["Zr", 0.8016, 0.2314, 0.9978], ["N", 0.2022, 0.3585, 0.7659], ["O", 0.8003, 0.2042, 0.7039], ["O", 0.1587, 0.6834, 0.2415], ["O", 0.6387, 0.8461, 0.4511], ["N", 0.9713, 0.3111, 0.9567], ["N", 0.321, 0.8719, 0.8467], ["Zr", 0.4773, 0.8619, 0.3601], ["La", 0.4572, 0.6377, 0.5901], ["Zr", 0.7734, 0.6976, 0.446], ["O", 0.9445, 0.1584, 0.1399], ["Zr", 0.3503, 0.3922, 0.376], ["Zr", 0.539, 0.2117, 0.2381], ["N", 0.3585, 0.831, 0.5329], ["Zr", 0.9059, 0.3044, 0.6018], ["Zr", 0.3556, 0.0116, 0.957], ["Zr", 0.607, 0.3403, 0.4996], ["O", 0.8529, 0.594, 0.8717], ["O", 0.507, 0.3259, 0.0941], ["O", 0.0125, 0.5304, 0.0961], ["Zr", 0.0584, 0.3254, 0.1293], ["N", 0.2748, 0.1707, 0.8943], ["N", 0.0497, 0.3668, 0.4993], ["N", 0.3025, 0.6506, 0.9835], ["O", 0.8133, 0.0054, 0.2985], ["Zr", 0.5877, 0.4362, 0.9521], ["Zr", 0.9806, 0.7799, 0.6192], ["N", 0.6734, 0.2018, 0.3892], ["Zr", 0.2338, 0.7514, 0.4082], ["O", 0.4116, 0.1176, 0.1167], ["N", 0.6828, 0.66, 0.591], ["N", 0.2028, 0.4107, 0.0154], ["Zr", 0.9943, 0.7269, 0.1751], ["La", 0.9043, 0.0331, 0.7443], ["O", 0.3046, 0.5656, 0.6966], ["La", 0.6668, 0.9469, 0.1103], ["Zr", 0.1802, 0.4557, 0.6114], ["Zr", 0.0246, 0.9831, 0.0585], ["Zr", 0.4704, 0.7437, 0.9482], ["O", 0.4197, 0.6828, 0.3629], ["Zr", 0.1036, 0.2262, 0.8441], ["N", 0.7579, 0.4108, 0.5559], ["N", 0.1932, 0.5814, 0.4669], ["Zr", 0.1707, 0.7622, 0.8795], ["Zr", 0.9888, 0.491, 0.9012], ["Zr", 0.1569, 0.1923, 0.5292], ["Zr", 0.049, 0.505, 0.3786], ["O", 0.8539, 0.9212, 0.0422], ["O", 0.4975, 0.7172, 0.7811], ["O", 0.5318, 0.3719, 0.3205], ["O", 0.8912, 0.1321, 0.4591], ["O", 0.7058, 0.174, 0.1493], ["N", 0.8603, 0.8194, 0.7551], ["O", 0.0155, 0.8968, 0.2304], ["O", 0.2809, 0.099, 0.6381], ["O", 0.4697, 0.4624, 0.497], ["N", 0.0392, 0.795, 0.0004], ["O", 0.4803, 0.0905, 0.8239], ["N", 0.9181, 0.626, 0.3195], ["O", 0.5342, 0.2579, 0.6483], ["O", 0.5567, 0.0201, 0.3117], ["Zr", 0.2783, 0.9199, 0.6715], ["N", 0.2874, 0.3255, 0.5431], ["O", 0.6399, 0.507, 0.799], ["Zr", 0.9883, 0.9753, 0.3878], ["O", 0.3635, 0.2172, 0.3205], ["O", 0.8635, 0.874, 0.5015], ["O", 0.5461, 0.5945, 0.0508], ["O", 0.561, 0.7823, 0.2168], ["O", 0.3689, 0.5087, 0.22], ["O", 0.7538, 0.0829, 0.9015], ["O", 0.0882, 0.8409, 0.4656], ["O", 0.9154, 0.6265, 0.5642], ["O", 0.677, 0.0269, 0.6302], ["O", 0.2101, 0.9857, 0.081], ["O", 0.1135, 0.5939, 0.8289], ["Zr", 0.8441, 0.7692, 0.9324], ["Zr", 0.2884, 0.4973, 0.861], ["O", 0.6676, 0.801, 0.9293], ["N", 0.4232, 0.3748, 0.8766], ["O", 0.912, 0.368, 0.257], ["N", 0.0419, 0.1766, 0.6738], ["Zr", 0.3412, 0.2801, 0.0298], ["O", 0.6848, 0.58, 0.3103], ["Zr", 0.2268, 0.5563, 0.1268], ["Zr", 0.8327, 0.1981, 0.2916], ["Zr", 0.3614, 0.2473, 0.7368], ["La", 0.6509, 0.8345, 0.7107], ["N", 0.123, 0.8407, 0.7142], ["O", 0.8277, 0.68, 0.1043], ["O", 0.0285, 0.0638, 0.9032], ["O", 0.9388, 0.4299, 0.7294], ["Zr", 0.6354, 0.1586, 0.7666], ["O", 0.4827, 0.9042, 0.0257], ["O", 0.1608, 0.4211, 0.2653], ["Zr", 0.2618, 0.0736, 0.2428], ["Zr", 0.817, 0.5246, 0.1926], ["O", 0.6686, 0.2868, 0.891]]}, "structure_after_r2scan": {"lattice_angstrom": [[11.6, -0.252, 0.284], [-0.252, 11.469, -0.105], [0.284, -0.105, 10.924]], "sites_fractional": [["Zr", 0.5207, 0.602, 0.2174], ["O", 0.3112, 0.9087, 0.2942], ["O", 0.2092, 0.2396, 0.1817], ["Zr", 0.6721, 0.0159, 0.4359], ["Zr", 0.7887, 0.531, 0.6822], ["O", 0.7429, 0.4242, 0.0476], ["N", 0.1396, 0.0795, 0.3969], ["Zr", 0.7832, 0.2587, 0.9878], ["N", 0.2005, 0.3579, 0.7672], ["O", 0.7922, 0.1616, 0.6778], ["O", 0.162, 0.6978, 0.2393], ["O", 0.6236, 0.8312, 0.4215], ["N", 0.967, 0.2998, 0.9686], ["N", 0.3116, 0.8782, 0.8497], ["Zr", 0.4623, 0.8533, 0.3373], ["La", 0.4701, 0.6484, 0.5832], ["Zr", 0.7629, 0.7153, 0.4209], ["O", 0.9788, 0.1435, 0.177], ["Zr", 0.3828, 0.3741, 0.3796], ["Zr", 0.5478, 0.2021, 0.2283], ["N", 0.3597, 0.8315, 0.5235], ["Zr", 0.9057, 0.2847, 0.6082], ["Zr", 0.355, 0.023, 0.9569], ["Zr", 0.6221, 0.342, 0.4973], ["O", 0.8637, 0.5978, 0.8615], ["O", 0.52, 0.3154, 0.0829], ["O", 0.9831, 0.5377, 0.0854], ["Zr", 0.0623, 0.3246, 0.1463], ["N", 0.2758, 0.1832, 0.9111], ["N", 0.0585, 0.3633, 0.5195], ["N", 0.3019, 0.6524, 0.9914], ["O", 0.806, 0.0079, 0.3108], ["Zr", 0.5827, 0.4367, 0.9321], ["Zr", 0.9875, 0.7731, 0.6174], ["N", 0.6709, 0.1923, 0.3939], ["Zr", 0.2226, 0.756, 0.4172], ["O", 0.41, 0.1223, 0.1154], ["N", 0.7024, 0.6597, 0.5796], ["N", 0.1964, 0.4157, 0.0291], ["Zr", 0.0003, 0.724, 0.1812], ["La", 0.8985, 0.0305, 0.79], ["O", 0.3216, 0.5651, 0.6972], ["La", 0.6739, 0.9535, 0.0845], ["Zr", 0.1991, 0.4589, 0.6101], ["Zr", 0.0294, 0.987, 0.0705], ["Zr", 0.4708, 0.7504, 0.959], ["O", 0.4067, 0.6738, 0.3466], ["Zr", 0.1066, 0.2245, 0.8541], ["N", 0.78, 0.4011, 0.5423], ["N", 0.1693, 0.5953, 0.4814], ["Zr", 0.1739, 0.7561, 0.883], ["Zr", 0.9838, 0.4848, 0.9003], ["Zr", 0.1541, 0.1948, 0.5425], ["Zr", 0.0199, 0.5125, 0.4248], ["O", 0.8653, 0.9426, 0.0086], ["O", 0.5042, 0.7298, 0.7839], ["O", 0.5552, 0.3611, 0.3143], ["O", 0.9163, 0.1528, 0.4499], ["O", 0.7187, 0.1755, 0.1428], ["N", 0.8746, 0.8259, 0.7565], ["O", 0.9962, 0.8933, 0.2363], ["O", 0.2706, 0.1046, 0.6519], ["O", 0.49, 0.4657, 0.495], ["N", 0.0392, 0.7966, 0.0041], ["O", 0.4639, 0.1052, 0.816], ["N", 0.9073, 0.6239, 0.3278], ["O", 0.5375, 0.262, 0.6458], ["O", 0.5535, 0.0113, 0.2935], ["Zr", 0.2785, 0.9214, 0.6711], ["N", 0.2969, 0.3269, 0.5404], ["O", 0.6397, 0.5163, 0.7804], ["Zr", 0.979, 0.9836, 0.3951], ["O", 0.3896, 0.202, 0.3347], ["O", 0.8604, 0.8639, 0.4977], ["O", 0.5364, 0.587, 0.0323], ["O", 0.5298, 0.7739, 0.1737], ["O", 0.3701, 0.477, 0.2186], ["O", 0.72, 0.0891, 0.9044], ["O", 0.0813, 0.849, 0.4635], ["O", 0.9437, 0.6059, 0.5891], ["O", 0.6305, 0.0078, 0.6213], ["O", 0.2066, 0.0025, 0.0936], ["O", 0.1187, 0.5822, 0.8321], ["Zr", 0.8559, 0.7636, 0.938], ["Zr", 0.286, 0.4988, 0.87], ["O", 0.6814, 0.7974, 0.9351], ["N", 0.4175, 0.3835, 0.8788], ["O", 0.8918, 0.363, 0.2466], ["N", 0.0325, 0.1709, 0.6877], ["Zr", 0.3428, 0.2893, 0.045], ["O", 0.6747, 0.5928, 0.2906], ["Zr", 0.233, 0.5538, 0.1518], ["Zr", 0.8363, 0.1956, 0.2968], ["Zr", 0.3647, 0.2481, 0.7398], ["La", 0.6728, 0.828, 0.7134], ["N", 0.1358, 0.818, 0.7063], ["O", 0.8295, 0.6963, 0.116], ["O", 0.0589, 0.0562, 0.9071], ["O", 0.9066, 0.4038, 0.7509], ["Zr", 0.6279, 0.1499, 0.7536], ["O", 0.4925, 0.9232, 0.9984], ["O", 0.1132, 0.4564, 0.2648], ["Zr", 0.2641, 0.0774, 0.2557], ["Zr", 0.8207, 0.5254, 0.1884], ["O", 0.6747, 0.2982, 0.859]]}, "run_times": ["r²SCAN and HSE06 on the channel's crystal in our DFT code (4 atoms): 11 s on 16 vCPUs (Intel Xeon).", "melt, quench and vibrations of the glass with PET-MAD, 6 runs (105 atoms): 1,025 to 2,297 s each on 4 vCPUs (AMD EPYC, Intel Xeon).", "r²SCAN relaxation of the glass in our DFT code, 6 runs (105 atoms): 281 to 711 s each on 16 vCPUs (AMD EPYC, Intel Xeon).", "levels of the glass in our DFT code, once with HSE06 and twice with dielectric-dependent PBE0, 6 runs (105 atoms): 314 to 568 s each on 16 vCPUs (AMD EPYC, Intel Xeon).", "melt and quench of the insulator on the channel with PET-MAD, 10 runs (284 atoms): 699 to 1,599 s each on 16 vCPUs (AMD EPYC, Intel Xeon).", "r²SCAN relaxation of the stack in our DFT code, 10 runs (374 atoms): 461 to 2,555 s each on 16 vCPUs (AMD EPYC, Intel Xeon)."]}